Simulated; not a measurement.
{"formula": "Ag3Ga", "space_group": "Imm2", "property": "electric field gradients and quadrupole couplings", "method": {"name": "r²SCAN", "program": "dft", "known_error": "In our tests on 74 crystals, 83 quadrupole couplings of various elements lay typically 10% from the measured ones, and within 25% four times in five, though small ones can be far off."}, "notes": ["The gradients are for atoms at rest. Vzz is the tensor's principal value of largest size. A coupling is the size of eQVzz/h, for the isotope's tabulated quadrupole moment Q (Stone, IAEA, INDC(NDS)-0833, 2021). A site's number counts its element's sites in the structure's order."], "caution": "Some of these results are doubtful; see the notes after them.", "values": {"sites": {"Ag1": {"Vzz_1e21_V_per_m2": -1.87, "asymmetry": 0.91}, "Ag2": {"Vzz_1e21_V_per_m2": 1.51, "asymmetry": 0.62}, "Ga": {"Vzz_1e21_V_per_m2": 2.15, "asymmetry": 0.92, "Vzz_axis": "along a (towards a neighbouring Ga)", "isotope": "69Ga", "quadrupole_coupling_size_MHz": 8.87, "highest_NQR_line_MHz": 5.02}}}, "structure": {"cell": {"a": 3.004, "b": 9.274, "c": 4.858}, "sites": [["Ag", "2a", 0, 0, 0], ["Ag", "4d", 0, 0.2417, 0.374], ["Ga", "2b", 0, 0.5, 0.0091]], "relaxed_in": "r²SCAN", "starting_structure": "a calculated one from the Alexandria database"}, "ground_state": {"method": "r²SCAN", "program": "dft", "energy_above_hull_meV_per_atom": 23, "magnetic_order": "none"}, "notes_on_the_results": {"notes": ["By Löwdin's projections, Ga's p orbital along the axis of Vzz holds 0.76 electrons, and the two across it 0.95 each on average. These counts move charge from anions to cations, so they compare only between sites with like neighbours, and to about 0.03 electron. In our tests an imbalance of under 0.2 electron followed the gradient poorly.", "At Ag1 and Ag2, a coarser mesh of k-points may change the gradient by up to a quarter, or by 0.04 × 10²¹ V/m² where it is small.", "Where the asymmetry is near 1, Vzz's sign and axis say little.", "The remaining notes are on the crystal's structure and ground state.", "Another structure of this formula, one built by analogy with a form of Ag₃Al, in space group R3, lies 23 meV per atom below the crystal."]}, "run_times": {"this_property": ["r²SCAN single point with electric field gradients, 2 runs (4 atoms): 14 s (6,000 k-points) and 51 s (15,360 k-points) on 16 vCPUs (AMD EPYC).", "r²SCAN single point (4 atoms, 3,456 k-points): 58 s on 4 vCPUs (AMD EPYC).", "Together these used 21 vCPU-minutes."]}}